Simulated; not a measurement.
{"formula": "Ag6SnBi", "space_group": "Pmm2", "property": "optical response and colour of a metal", "method": {"name": "r²SCAN", "program": "dft", "known_error": "In our tests on 21 metals, its reflectance near 633 nm missed the measured one by 4 percentage points in the median, but by 19 to 28 in copper, TiN and AuAl₂, and in an earlier test by 38 in VN."}, "notes": ["The spectrum is that of independent particles, without local fields or spin–orbit coupling. The free electrons' damping isn't calculated, but taken as 0.1 eV. The transitions between bands are smeared by 0.1 eV, and their lifetimes, which would smooth peaks and dips, are left out.", "A reflectance is a flat surface's at normal incidence, and the colour is that of its mirror reflection in daylight. They and ε are means over polarisations. The film is free-standing and has that mean ε, and the sunlight is AM1.5G. The sphere is far smaller than the wavelength, and a value for a range is a mean over photon energy.", "r²SCAN puts the filled d bands of Ag too high, so any transitions from them begin too low, in a true metal by some tenths of an eV.", "The lowest plasmon is taken as the first energy at which ε₁ rises through zero with an ε₂ under 2, or under 5 if that zero is sharp. The strongest peak of energy loss can lie far higher. Over 8 eV ε₁ often grazes zero, so the plasmon can be many eV wide, and another zero could have counted. Its energy hasn't been tested against measurement.", "The remaining notes are on the crystal's structure and ground state.", "r²SCAN puts grey tin, the reference for Sn, about 0.1 eV per atom too far below white tin, the metal (against the real difference in Mehl et al., arXiv:2010.07168). So a metal's formation energy can be about 0.1 eV too high for each Sn atom, as our fit to measured intermetallics also finds, with a wide scatter. That changes its energy above the hull only where elemental Sn is a competing phase."], "structure": {"cell": {"a": 4.802, "b": 6.143, "c": 5.344}, "sites": [["Ag", "1a", 0, 0, 0], ["Ag", "1d", 0.5, 0.5, 0.3754], ["Ag", "2g", 0, 0.2619, 0.5498], ["Ag", "2h", 0.5, 0.2603, 0.8637], ["Sn", "1b", 0, 0.5, 0.048], ["Bi", "1c", 0.5, 0, 0.37]], "relaxed_in": "r²SCAN", "starting_structure": "a calculated one, made by putting other elements into a structure from the Materials Project or the Crystallography Open Database and relaxing it with the learned potential PET-OMat"}, "values": {"unscreened_plasma_energy_of_free_electrons_eV": 4.93, "least_unscreened_plasma_energy_over_polarisations_eV": 4.52, "polarisation_of_plasmon_and_onset": "along a", "lowest_plasmon_eV": 10.44, "interband_onset_eV": null, "reflectance_percent": {"450 nm": 62, "550 nm": 65, "633 nm": 68, "650 nm": 68}, "permittivity_at_633_nm": {"ε1": -12, "ε2": 25}, "interband_ε2": {"0.5 eV": 67, "0.75 eV": 47, "1 eV": 38, "1.25 eV": 36, "1.5 eV": 36, "2 eV": 24, "3 eV": 13, "5 eV": 4.3}, "plasmonic_quality_−ε1/ε2_at_633_nm": 0.49, "colour_CIELAB": {"L*": 85, "a*": 2, "b*": 3, "C*": 3}, "sunlight_absorbed_by_an_opaque_piece_percent": 33, "daylight_through_a_10_nm_film_percent": 21, "width_of_hyperbolic_range_eV": 0.0, "absorption_of_a_small_sphere_in_water_um2_per_um3": {"400 to 700 nm": 14, "700 to 1350 nm": 3.9}, "mean_interband_ε2_from_800_to_2500_nm": 43}, "ground_state": {"method": "r²SCAN", "program": "dft", "energy_above_hull_meV_per_atom": 50, "magnetic_order": "none"}, "notes_on_the_results": {"notes": ["The free electrons' plasma energy is 4.93 eV (5.5 along a, 4.5 along b and 4.7 along c). The plasmon is given for light polarised along a, where the crystal conducts best. With the transitions between bands, the lowest plasmon lies at 10.44 eV, where that polarisation's ε₁ rises through zero and ε₂, with the free electrons' part, is 1.6.", "For light polarised along a, the ε₂ of the transitions between bands is already over 1 at 0.3 eV, the lowest energy that is looked at, so no onset is given. A clear window, in which it stays under 1 just above the plasmon, is looked for only where the plasmon lies under 5 eV.", "At 633 nm, depending on the polarisation, it reflects 66% along a, 70% along b and 67% along c, a contrast of 4 points.", "The absorption of a small sphere of it in water has no strong, clear peak between 0.5 and 5 eV, but rises to 121 μm² per μm³ by 5 eV. The sphere's plasmon needs ε₁ near −3.5 and a small ε₂."]}, "run_times": {"this_property": ["r²SCAN single point with independent-particle optics (8 atoms, 360 k-points, 180-point k-mesh for the optics, 119 bands, k·p interpolation between the k-points): 1.8 min on 4 vCPUs (Intel Xeon Platinum 8488C)."]}}